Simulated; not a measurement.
{"formula": "LaScSe3", "space_group": "Pnma", "property": "lattice thermal conductivity", "of": {"temperature_K": 300}, "method": {"name": "the phonons' Boltzmann equation with three-phonon, four-phonon and isotope scattering, and wave-like tunnelling between branches, on forces from r²SCAN+rVV10", "program": "The DFT code, phono3py 4.13 and FourPhonon 1.3, with our own scripts for the force constants", "known_error": "In our test of r²SCAN near 300 K on 44 crystals that are bonded in three dimensions, it lay typically 13% above single crystals' measured values and 50% above polycrystals', and one in ten was off by a factor of 2."}, "notes": ["La and Sc are ordered here on sites with like surroundings, over which a real sample may mix them at random. The conductivity is the ordered model's. Scattering by disorder is left out, so the disordered alloy's may be several times lower, above all where it mixes unlike masses.", "The conductivity is a mean over directions, for the perfect lattice as it is at 0 K, whether or not that survives to this temperature.", "The force constants were fitted to the forces in 70 randomly displaced supercells, without the long-range forces of Born charges, for which the crystal's gap in r²SCAN+rVV10 is too narrow.", "The strongest bonds set the cubic forces' share, which says little of a loosely held atom.", "The carriers' medians are weighted by the heat that each mode carries, and that of the free path needn't be the product of the other two. These medians follow whichever modes still carry the heat, so more scattering can raise them.", "The carriers' speed along a direction is only its part that way, and the figures that name no direction are of the mean.", "Branches are counted from the lowest at each wavevector.", "The phonons' mesh has 273 wavevectors, and a listed mode's share of the heat is that of all its equivalent wavevectors together. The modes nearest Γ also stand for the longer waves that the mesh misses, so their shares, and those of the lowest frequencies, depend on the mesh.", "Tunnelling between branches is in the conductivity, and is left out of the shares of the heat and of the medians.", "An element's sites are numbered in the order in which the structure lists them.", "Wavevectors q are in the reciprocal axes of the conventional cell."], "caution": "The crystal's structure or ground state is in some doubt; see the notes after the results.", "structure": {"cell": {"a": 8.43, "b": 4.096, "c": 14.088}, "sites": [["La", "4c", 0.0862, 0.25, 0.1735], ["Sc", "4c", 0.3401, 0.25, 0.9469], ["Se", "4c", 0.19, 0.25, 0.784], ["Se", "4c", 0.3433, 0.25, 0.514], ["Se", "4c", 0.4784, 0.25, 0.1152]], "relaxed_in": "r²SCAN+rVV10", "starting_structure": "a calculated one from the Alexandria database"}, "values": {"conductivity_W_per_m_K": 1.6, "conductivity_by_axis_W_per_m_K": {"a": 1.2, "b": 2.4, "c": 1.2}, "isotopically_pure_conductivity_W_per_m_K": 1.6, "conductivity_in_100_nm_grains_W_per_m_K": 1.4, "conductivity_by_axis_within_one_100_nm_grain_W_per_m_K": {"a": 1.1, "b": 2.0, "c": 1.0}, "frequency_below_which_heat_is_carried_in_100_nm_grains_cm-1": {"50%": 66, "90%": 160}, "percent_of_heat_by_the_lowest_three_branches_in_100_nm_grains": 34, "lattice_thermal_diffusivity_mm2_per_s": 0.99, "isochoric_heat_capacity_MJ_per_m3_K": 1.63, "heat_carriers": {"median_free_path_nm": 9.0, "median_speed_km_per_s": 1.9, "median_lifetime_ps": 4.8, "percent_of_heat_capacity_that_carries_half_the_heat": 1.9}, "heat_carriers_along_the_best_direction": {"median_speed_km_per_s": 1.3, "median_lifetime_ps": 4.6, "percent_of_heat_capacity_that_carries_half_the_heat": 1.8}, "heat_carriers_along_the_worst_direction": {"median_speed_km_per_s": 1.8, "median_lifetime_ps": 6.0, "percent_of_heat_capacity_that_carries_half_the_heat": 0.47}, "frequency_below_which_heat_is_carried_cm-1": {"50%": 56, "90%": 147}, "percent_of_heat_by_frequency_cm-1": {"0 to 25": 13, "25 to 50": 30, "50 to 75": 18, "75 to 100": 15, "100 to 125": 8, "125 to 150": 6, "150 to 175": 3, "175 to 200": 1, "200 to 225": 2, "over 225": 3}, "percent_of_heat_by_branch": {"1": 15, "2": 14, "3": 11, "4": 8, "5": 8, "6": 2, "7 to 60": 41}, "modes_that_carry_the_most_heat": [{"branch": 3, "at": "q = (0, 1/13, 0)", "equivalent_wavevectors": 2, "frequency_cm-1": 29, "speed_km_per_s": 4.5, "lifetime_ps": 27, "percent_of_heat": 4.2}, {"branch": 5, "at": "q = (0, 1/13, 1/3)", "equivalent_wavevectors": 4, "frequency_cm-1": 48, "speed_km_per_s": 4.1, "lifetime_ps": 9.2, "percent_of_heat": 2.4}, {"branch": 1, "at": "q = (0, 1/13, 0)", "equivalent_wavevectors": 2, "frequency_cm-1": 17, "speed_km_per_s": 2.8, "lifetime_ps": 39, "percent_of_heat": 2.3}, {"branch": 3, "at": "q = (1/7, 1/13, 0)", "equivalent_wavevectors": 4, "frequency_cm-1": 40, "speed_km_per_s": 4.3, "lifetime_ps": 8.8, "percent_of_heat": 2.1}, {"branch": 2, "at": "q = (0, 0, 1/3)", "equivalent_wavevectors": 2, "frequency_cm-1": 22, "speed_km_per_s": 2.7, "lifetime_ps": 24, "percent_of_heat": 1.9}, {"branch": 5, "at": "q = (1/7, 1/13, 1/3)", "equivalent_wavevectors": 8, "frequency_cm-1": 52, "speed_km_per_s": 3.3, "lifetime_ps": 6.0, "percent_of_heat": 1.7}, {"branch": 2, "at": "q = (1/7, 0, 1/3)", "equivalent_wavevectors": 4, "frequency_cm-1": 28, "speed_km_per_s": 2.7, "lifetime_ps": 14, "percent_of_heat": 1.7}, {"branch": 3, "at": "q = (1/7, 0, 0)", "equivalent_wavevectors": 2, "frequency_cm-1": 22, "speed_km_per_s": 3.8, "lifetime_ps": 16, "percent_of_heat": 1.4}], "heat_capacity_weighted_anharmonic_linewidth_percent_of_frequency": 1.8, "cubic_forces_at_classical_thermal_displacements_percent_of_harmonic": 17, "four_phonon_percent_of_heat_carrying_phonons_scattering": 9, "tunnelling_percent_of_conductivity": 14}, "ground_state": {"method": "r²SCAN+rVV10", "program": "dft", "energy_above_hull_meV_per_atom": 21, "magnetic_order": "none"}, "notes_on_the_results": {"notes": ["The conductivity would be 9% higher without four-phonon scattering, and 1% lower in the relaxation-time approximation.", "Our own correction for the longest sound waves, which phono3py's mesh samples poorly, gives 10% of the conductivity.", "The grains' walls are taken to scatter every phonon. The conductivity in grains includes 0.22 W/(m K) of tunnelling, which was calculated again with the walls' scattering added to the modes' widths. The values by axis within one grain include tunnelling.", "Tunnelling isn't calculated again for the mean values without four-phonon scattering and with one isotope of each element, but is held at 0.22 W/(m K).", "By the fitted force constants, the lowest optical mode at Γ is 44 cm⁻¹, moving the atoms mostly along a, with 67% of its kinetic energy on La and 31% on Se (21% on Se1); and the lowest mode of the waves that double the cell, at q = (0, 0, 1/2), is 27 cm⁻¹, moving the atoms mostly along a, with 51% of its kinetic energy on Se (19% on Se1 and 17% on Se2) and 41% on La. Under 40 cm⁻¹ the fit can be off by tens of cm⁻¹, and can hide a weak instability. A mode can be low because its atoms are heavy, so these shares needn't show which atom is held most loosely.", "A separate calculation of its harmonic spectrum, by frozen waves, found no imaginary mode at its own wavevectors.", "The remaining notes are on the crystal's structure and ground state.", "The crystal lies 21 meV per atom above another structure of this formula, one from our own calculations in space group Pnma too but with its atoms arranged differently.", "In r²SCAN+rVV10, a gap as narrow as this crystal's is often half the real one, or less."]}, "run_times": {"this_property": ["Drawing of randomly displaced supercells: 1 s on 4 vCPUs (Intel Xeon).", "r²SCAN+rVV10 single point, 74 runs: from 28 s (60 atoms, 12 k-points) to 2.4 min (100 atoms, 24 k-points) on 16 vCPUs (AMD EPYC), summing to 98 min.", "phono3py and FourPhonon, phonon Boltzmann transport with three-phonon scattering and randomly sampled four-phonon processes, after a fit of force constants to given forces (20 atoms, 273 three-phonon q-points): 5.3 min on 16 vCPUs (AMD EPYC).", "Together these used 28 vCPU-hours."]}}